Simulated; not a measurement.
{"subject": "a clean grain boundary", "material": "Rh (fcc)", "boundary": "Σ13 (001) twist boundary", "method": "Plane-wave PAW DFT in our DFT code, at 0 K, without vibrations or spin–orbit coupling. The cell is a periodic bicrystal of 195 atoms, with two equivalent boundaries about 14 Å apart. r²SCAN relaxed its atoms (to 0.01 eV/Å, from a shaken start in place of the program's test for saddles) and its third vector, with the other two held at r²SCAN's bulk lattice. The boundary's energy is the bicrystal's excess over the perfect crystal, on the same k-points in the plane. The work of separation is the energy to part one boundary into two faces in the same repeat, so it has no plastic work and no larger reconstruction. The faces are as the cut leaves them, and may keep part of the boundary. r²SCAN relaxed the faces on a coarser mesh, and their energy is on the bicrystal's. The values in PBEsol and RPBE are single points on r²SCAN's structures, scaled evenly to each method's own bulk volume. The bicrystal's mesh has 50 k-points, a Gaussian smearing of 0.15 eV is extrapolated to none, and the smooth cutoff's middle is 450 eV in r²SCAN, 450 eV in PBEsol and 450 eV in RPBE. The search for lower electronic states was on for these energies.", "search": "Potentials only proposed the structures. 2,483 trials, many with annealing, varied the grains' slide and the boundary's number of atoms, in one coincidence cell alone. Most ran on the learned potential NEP89, and the learned potential PET-MAD ranked the best. The first two searches, which were independent, ended on the same energy. r²SCAN relaxed 5 candidates, and this is the lowest that ended soundly, or the simplest within 0.003 J/m² plus 0.7% of it. The cut is the weakest that the potential found among 125 flat and wavy ones, with the two weakest compared in r²SCAN.", "lab_check": "This sort missed its lab check, of clean boundaries in metals. The median of three of our higher-energy boundaries stood for a polycrystal. The energies were measured hot, and ours are at 0 K. Works of separation are unchecked.", "our_tests": "These are of samples from all our crystals. Of 62 boundaries searched again, about three times as long and from other seeds, 4 fell by 3 to 5% in energy and no other by over 1%. In 30, grains 1.7 times as thick changed the energy by 1.3% on average (at most 6.5%), and the excess volume by 0.03 Å (10% of its mean). Relaxing 13 again, with no symmetry and the program's own tolerances and test for saddles, left 12 within 0.5%, while one grain of the other transformed. On six, VASP's r²SCAN was within 3% of our DFT code's in the work of separation, and in the energy within 4%, or 0.003 J/m² for a twin of 0.02.", "geometry": {"disorientation_deg": 22.6, "lower_grain's_directions": {"x": "[510]", "y": "[-150]"}, "r²SCAN_lattice_constants_A": [3.801, 3.801, 3.801], "in_series": ["twist on (001), at 22.6° (the twist angle)"]}, "boundary_energy_J_m2": {"r²SCAN": 1.195, "PBEsol": 1.332, "RPBE": 1.086}, "work_of_separation_J_m2": {"r²SCAN": 4.11, "PBEsol": 4.35, "RPBE": 3.21}, "agreement": "The methods agree on the sign of the boundary's energy, and span 21% of r²SCAN's value. The methods agree on the sign of the work of separation, and span 28% of r²SCAN's value.", "r²SCAN_plain_faces": {"about": "r²SCAN relaxed the perfect crystal's slab, 14 Å thick or more and in its smallest repeat, at the flat cut on this plane that the potential found weakest. Where the grains' planes differ, it's the mean of their two slabs. The work to those faces is the work of that cleaving less the boundary's energy.", "work_of_cleaving_the_perfect_crystal_J_m2": 5.32, "work_of_separation_to_those_faces_J_m2": 4.13}, "r²SCAN_form": {"about": "A bond joins atoms within 3.24 Å. An atom is disturbed if its nearest shells, of twelve or more atoms, lie, as a root mean square, over a tenth of the shortest bond from their places in either grain. A hole's radius is the distance from its middle to the nearest nucleus. Counts are for one boundary.", "excess_volume_A3_per_A2": 0.24, "repeat_in_coincidence_cells": 1, "repeat's_area_A2": 93.9, "the_boundary's_plane_is": "no mirror or glide plane", "disturbed_atoms_per_nm2": 27.7, "net_bonds_missing_per_nm2": 21.3, "bonds_cut_in_separation_per_nm2": 34.1, "shortest_distances_A": {"bicrystal": {"Rh–Rh": 2.42}, "bulk": {"Rh–Rh": 2.69}}, "roomiest_hole's_radius_A": {"bicrystal": 2.09, "bulk": 1.9}}, "r²SCAN_sites": {"about": "The 12 most disturbed of the boundary's unlike sites, and then the bulk's.", "columns": ["element", "height_over_the_boundary_A", "in_each_repeat", "bonds", "shortest_bond_A", "mean_bond_A", "voronoi_volume_A3", "bader_charge_e"], "rows": [["Rh", 1.19, 2, 10, 2.42, 2.68, 14.7, -0.01], ["Rh", 1.16, 2, 10, 2.46, 2.66, 14.6, -0.01], ["Rh", 1.19, 2, 9, 2.42, 2.62, 14.7, -0.01], ["Rh", 1.13, 2, 11, 2.49, 2.71, 14.6, 0.0], ["Rh", 1.15, 2, 10, 2.46, 2.66, 14.6, -0.01], ["Rh", 1.08, 2, 11, 2.51, 2.71, 14.6, 0.0], ["Rh", 1.09, 2, 10, 2.58, 2.67, 14.7, 0.0], ["Rh", 1.12, 2, 10, 2.49, 2.66, 14.6, -0.01], ["Rh", 1.07, 2, 10, 2.56, 2.67, 14.7, 0.0], ["Rh", 1.06, 2, 11, 2.51, 2.7, 14.6, 0.0], ["Rh", 1.11, 2, 10, 2.56, 2.66, 14.7, -0.01], ["Rh", 0.98, 2, 12, 2.58, 2.75, 14.8, -0.01], ["Rh", "bulk", null, 12, 2.69, 2.69, 13.7, 0.0]]}, "r²SCAN_other_forms": [{"repeat_in_coincidence_cells": 1, "boundary_energy_J_m2": 1.401, "excess_volume_A3_per_A2": 0.32}, {"repeat_in_coincidence_cells": 1, "boundary_energy_J_m2": 1.401, "excess_volume_A3_per_A2": 0.34}], "r²SCAN_structure": {"about": "The relaxed bicrystal, in Cartesian Å. One boundary lies at z = 14.49, and the other at about -1.", "cell": [[9.69, 0.0, 0.0], [0.0, 9.69, 0.0], [0.131, 3.373, 28.989]], "atoms": ["Rh 8.84 0.16 0.03", "Rh 1.31 1.77 0.10", "Rh 7.24 2.37 0.13", "Rh 2.04 5.32 0.13", "Rh 5.82 4.68 0.14", "Rh 6.53 8.40 0.16", "Rh 9.43 3.91 0.17", "Rh 2.74 9.17 0.17", "Rh 0.60 7.60 0.20", "Rh 3.59 3.18 0.21", "Rh 5.01 0.91 0.24", "Rh 8.01 6.18 0.24", "Rh 9.13 2.03 2.00", "Rh 3.92 5.05 2.00", "Rh 6.12 6.53 2.01", "Rh 4.65 8.74 2.01", "Rh 2.44 7.26 2.01", "Rh 6.92 0.55 2.01", "Rh 0.92 9.51 2.01", "Rh 8.39 8.03 2.02", "Rh 3.15 1.31 2.02", "Rh 0.20 5.76 2.03", "Rh 5.42 2.80 2.03", "Rh 7.63 4.27 2.03", "Rh 1.67 3.54 2.03", "Rh 5.04 0.94 3.91", "Rh 8.01 6.14 3.91", "Rh 0.55 7.65 3.91", "Rh 3.52 3.17 3.92", "Rh 2.80 9.13 3.92", "Rh 6.52 8.38 3.92", "Rh 9.52 3.90 3.92", "Rh 2.06 5.42 3.92", "Rh 1.29 1.66 3.93", "Rh 5.76 4.66 3.93", "Rh 7.28 2.43 3.93", "Rh 8.75 9.88 3.93", "Rh 4.29 6.89 3.93", "Rh 0.18 5.78 5.81", "Rh 3.17 1.30 5.81", "Rh 5.40 2.79 5.81", "Rh 8.38 8.01 5.81", "Rh 7.64 4.29 5.82", "Rh 0.93 9.50 5.82", "Rh 4.66 8.76 5.82", "Rh 2.42 7.27 5.82", "Rh 1.68 3.54 5.82", "Rh 6.89 10.25 5.82", "Rh 6.15 6.52 5.83", "Rh 3.91 5.03 5.83", "Rh 9.13 2.05 5.84", "Rh 0.56 7.64 7.71", "Rh 5.78 4.66 7.71", "Rh 3.54 3.17 7.71", "Rh 2.80 9.13 7.72", "Rh 8.01 6.15 7.72", "Rh 5.03 0.93 7.72", "Rh 7.27 2.42 7.72", "Rh 8.76 9.88 7.72", "Rh 2.05 5.40 7.72", "Rh 1.31 1.68 7.73", "Rh 6.52 8.39 7.73", "Rh 4.29 6.90 7.73", "Rh 9.51 3.91 7.73", "Rh 5.40 2.80 9.61", "Rh 0.94 9.50 9.61", "Rh 2.41 7.26 9.61", "Rh 3.93 5.03 9.61", "Rh 8.40 8.03 9.61", "Rh 7.63 4.27 9.62", "Rh 0.17 5.79 9.62", "Rh 3.17 1.31 9.62", "Rh 6.89 10.25 9.62", "Rh 6.17 6.52 9.63", "Rh 9.13 2.04 9.63", "Rh 1.68 3.55 9.63", "Rh 4.65 8.75 9.64", "Rh 8.02 6.15 11.51", "Rh 2.06 5.42 11.51", "Rh 4.27 6.89 11.52", "Rh 9.49 3.93 11.52", "Rh 6.54 8.38 11.52", "Rh 1.30 1.66 11.53", "Rh 8.77 9.87 11.53", "Rh 2.77 9.14 11.53", "Rh 7.25 2.43 11.53", "Rh 3.57 3.16 11.53", "Rh 5.04 10.64 11.53", "Rh 5.77 4.64 11.54", "Rh 0.56 7.66 11.54", "Rh 1.68 3.51 13.30", "Rh 4.68 8.78 13.30", "Rh 6.10 6.51 13.34", "Rh 9.09 2.09 13.34", "Rh 6.95 10.21 13.37", "Rh 0.26 5.78 13.37", "Rh 3.16 10.98 13.38", "Rh 3.87 5.01 13.40", "Rh 7.65 4.37 13.41", "Rh 2.45 7.32 13.42", "Rh 8.38 7.92 13.44", "Rh 0.85 9.53 13.51", "Rh 5.47 2.78 13.57", "Rh 0.75 7.63 15.42", "Rh 5.37 4.69 15.47", "Rh 7.52 3.08 15.55", "Rh 3.77 2.48 15.57", "Rh 8.25 9.22 15.58", "Rh 2.34 9.87 15.59", "Rh 3.05 6.14 15.60", "Rh 8.95 5.37 15.62", "Rh 5.96 10.63 15.62", "Rh 6.82 6.95 15.64", "Rh 0.12 11.36 15.65", "Rh 1.54 3.95 15.68", "Rh 4.54 8.37 15.68", "Rh 5.66 2.82 17.45", "Rh 0.44 9.49 17.45", "Rh 2.65 8.02 17.45", "Rh 8.66 7.28 17.45", "Rh 1.18 5.81 17.45", "Rh 4.91 6.51 17.46", "Rh 3.44 4.30 17.46", "Rh 7.14 5.03 17.46", "Rh 9.36 3.54 17.47", "Rh 6.41 8.78 17.47", "Rh 1.94 2.05 17.47", "Rh 4.16 10.27 17.47", "Rh 7.89 11.00 17.48", "Rh 4.54 8.41 19.35", "Rh 1.57 3.92 19.35", "Rh 9.02 5.42 19.35", "Rh 6.77 6.89 19.36", "Rh 9.74 11.37 19.36", "Rh 6.04 10.64 19.36", "Rh 3.05 6.16 19.37", "Rh 2.29 9.89 19.37", "Rh 7.51 3.19 19.37", "Rh 8.27 9.12 19.37", "Rh 3.80 2.43 19.37", "Rh 5.27 4.66 19.38", "Rh 0.82 7.65 19.38", "Rh 9.39 3.55 21.24", "Rh 4.17 10.26 21.25", "Rh 6.40 8.76 21.25", "Rh 1.18 5.79 21.26", "Rh 1.93 11.75 21.26", "Rh 7.15 5.04 21.26", "Rh 4.91 6.53 21.27", "Rh 2.68 8.02 21.27", "Rh 8.64 7.28 21.27", "Rh 7.89 11.00 21.27", "Rh 5.66 2.81 21.28", "Rh 3.42 4.30 21.28", "Rh 0.44 9.51 21.29", "Rh 9.01 5.41 23.15", "Rh 4.55 8.40 23.15", "Rh 1.55 3.94 23.16", "Rh 6.02 10.64 23.16", "Rh 7.53 3.18 23.16", "Rh 2.31 9.87 23.16", "Rh 6.77 6.90 23.16", "Rh 3.78 12.11 23.17", "Rh 9.77 11.38 23.17", "Rh 3.05 6.17 23.17", "Rh 0.80 7.64 23.18", "Rh 8.25 9.15 23.18", "Rh 5.29 4.66 23.18", "Rh 1.93 11.75 25.05", "Rh 5.67 12.48 25.06", "Rh 7.88 11.01 25.06", "Rh 3.41 4.29 25.06", "Rh 0.46 9.52 25.06", "Rh 2.69 8.03 25.07", "Rh 4.91 6.55 25.07", "Rh 6.38 8.77 25.07", "Rh 1.16 5.78 25.08", "Rh 8.64 7.26 25.08", "Rh 7.17 5.05 25.08", "Rh 9.38 3.57 25.08", "Rh 4.16 10.24 25.08", "Rh 5.28 4.70 26.85", "Rh 8.28 9.12 26.85", "Rh 9.70 11.39 26.88", "Rh 3.00 6.11 26.89", "Rh 3.86 12.12 26.91", "Rh 0.87 7.69 26.91", "Rh 6.77 6.92 26.93", "Rh 7.48 3.20 26.94", "Rh 1.57 3.84 26.95", "Rh 6.05 10.58 26.96", "Rh 2.30 9.98 26.98", "Rh 4.45 8.37 27.06", "Rh 9.07 5.44 27.11", "Rh 4.35 10.29 28.96"]}, "run_times": ["search for the boundary's low forms, on the learned potential NEP89 (in LAMMPS) and the learned potential PET-MAD, 2 runs: 650 to 2,025 s each on 16 vCPUs (AMD EPYC, Intel Xeon).", "r²SCAN relaxation of the bulk, in our DFT code (1 atoms): 15 s on 16 vCPUs (AMD EPYC).", "r²SCAN relaxation of one form of the boundary, with single points of it and of the perfect crystal, in our DFT code, 5 runs (180 to 195 atoms): 809 to 1,652 s each on 32 vCPUs (AMD EPYC, Intel Xeon).", "r²SCAN single points of the bicrystal and the perfect crystal, in our DFT code, in which at least one calculation stopped for want of memory: 3,114 s on 32 vCPUs (Intel Xeon).", "r²SCAN single points of the bicrystal and the perfect crystal, in our DFT code, 3 runs (180 to 195 atoms): 238 to 263 s each on one H100.", "search for the weakest cut, on the learned potential PET-MAD (195 atoms): 88 s on 16 vCPUs (AMD EPYC).", "r²SCAN relaxation and single point of the cleaved cell, in our DFT code, in which at least one calculation stopped for want of memory, 2 runs (195 atoms): 997 to 5,611 s each on 32 vCPUs (AMD EPYC).", "r²SCAN relaxation and single point of the cleaved cell, in our DFT code, 2 runs (195 atoms): 362 to 363 s each on one H100.", "PBEsol relaxation of the bulk, in our DFT code (1 atoms): 12 s on 16 vCPUs (AMD EPYC).", "PBEsol single points of the bicrystal and the perfect crystal, in our DFT code (195 atoms): 130 s on one H100.", "PBEsol single point of the cleaved cell, in our DFT code (195 atoms): 75 s on one H100.", "RPBE relaxation of the bulk, in our DFT code (1 atoms): 13 s on 16 vCPUs (AMD EPYC).", "RPBE single points of the bicrystal and the perfect crystal, in our DFT code (195 atoms): 90 s on one H100.", "RPBE single point of the cleaved cell, in our DFT code (195 atoms): 88 s on one H100.", "search for the perfect crystal's weakest flat cut, on the learned potential PET-MAD (8 atoms): 26 s on 8 vCPUs (AMD EPYC).", "r²SCAN relaxation and single point of the cleaved cell, in our DFT code (8 atoms): 75 s on 8 vCPUs (AMD EPYC)."]}